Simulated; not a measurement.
{"material": "amorphous B₇₅Si₂₅ at 2.494 g/cm³", "nominal_atomic_percent": {"B": 75.0, "Si": 25.0}, "how_its_cells_were_made": "Learned potentials (NEPs) cooled 6 melts of about 100 atoms (starting temperature 2200 to 2600 K) at 4.8 to 21 K/ps, at the stated density. Of several coolings of each, the amorphous one of lowest energy was annealed by the learned potential PET-MAD. The amorphous ones were 6 from NEP89. VASP, in r²SCAN+rVV10 without spin, then relaxed each glass's atoms at 0 K. Springs hindered gas molecules from forming while it was hot. The density is an input. So fast a quench leaves far more dangling bonds than a real film has, and the composition may really crystallise or unmix.", "cells": 6, "density": {"method": "It's an input.", "g_per_cm3": 2.49}, "pressure": {"method": "The static pressure at that density, in r²SCAN+rVV10 by our DFT code.", "known_error": "It was within 1.5 GPa of VASP's in 19 films. It depends on the quench, and isn't a prediction of a deposited film's stress.", "gpa": -0.8}, "thermal_conductivity": {"method": "Calculated by the harmonic theory of Allen and Feldman, in r²SCAN+rVV10 without spin, by our plane-wave PAW DFT code. That relaxed each cell's atoms again at its volume, to 0.003 eV/Å, and found its force constants by perturbation theory, at 500 eV and the k-point (¼, ¼, ¼). They were interpolated to 4×4×4 wavevectors, with the long-ranged forces of the Born charges. Those forces are left out in cells 1, 2, 3, 4 and 5, where the filled and empty levels at that k-point, which may be a defect's, lie within 0.5 eV, and the levels there are smeared by 0.05 eV. A mode's diffusivity sums its couplings to the others by the heat flux, and we gave that sum's delta function a Gaussian's standard deviation of 1.8 meV, which is four spacings of the lower half of the modes. The modes have Bose–Einstein statistics, and the structure is frozen at every temperature. Anharmonicity, the long free paths of sound waves, any electrons' heat and a film's interfaces are left out.", "known_error": "It failed its check, and can read far too low. For 17 films of silicon nitride, silicon and carbon at room temperature, it gave a median 0.7 of the measured value, and 0.4 to 1.0 for eight in ten. It told them apart no better than one constant does. Hydrogenated silicon came out at a third of the measured value, and a bulk diamond-like carbon at under a tenth. Three carbon films read 0.8 to 1.5 at room temperature, and 0.4 to 0.9 at 100 K.", "numerical_tests": "In tests on ten networks' cells, more k-points moved the value at 300 K by 1% or less, and the Born charges' forces by up to 3%. Twice the atoms raised silicon's by 11%. VASP's force constants, with our own sum, agreed within about 1% in one cell.", "cautions": ["Some of these results are doubtful; see the notes after them."], "at_300_k_w_per_m_k": 1.03, "its_standard_error_over_the_cells": 0.01, "by_cell_at_300_k_w_per_m_k": {"1": 1.06, "2": 1.02, "3": 1.05, "4": 1.02, "5": 1.06, "6": 0.967}, "thermal_diffusivity_at_300_k_mm2_per_s": 0.427, "by_temperature_w_per_m_k": {"100 K": 0.433, "150 K": 0.672, "200 K": 0.839, "250 K": 0.952, "300 K": 1.03, "400 K": 1.12, "500 K": 1.18, "600 K": 1.21}, "notes_on_the_results": {"cautions": ["In cell 5, halving or doubling the Gaussian changes the value at 300 K by 12%.", "In every cell, halving or doubling the Gaussian changes the value at 100 K by 19 to 26%."]}}, "minimum_thermal_conductivity": {"method": "Cahill and Pohl's formula, for comparison, with the speeds of sound from Voigt's averages of VASP's r²SCAN+rVV10 elastic constants. For those a learned potential proposed how the ions follow a strain.", "known_error": "For 17 films, the value at 300 K was a median 0.75 of the measured one, and 0.55 to 1.5 for eight in ten. It told them apart no better than one constant does.", "longitudinal_and_transverse_speeds_km_per_s": [10.8, 6.53], "at_300_k_w_per_m_k": 1.7, "at_high_temperature_w_per_m_k": 2.8}, "thermodynamics": {"method": "Our harmonic sums over the same r²SCAN+rVV10 modes of our DFT code, at constant volume.", "known_error": "They weren't checked against measurements. They leave out anharmonicity, expansion, the glass transition and the configurational entropy.", "heat_capacity_j_per_g_k": {"100 K": 0.216, "150 K": 0.43, "200 K": 0.637, "250 K": 0.817, "300 K": 0.966, "400 K": 1.18, "500 K": 1.31, "600 K": 1.4}, "vibrational_entropy_at_300_k_j_per_k_and_mole_of_atoms": 10.5, "zero_point_energy_mev_per_atom": 103.0}, "vibrations": {"method": "Our sums over the same harmonic r²SCAN+rVV10 modes and Allen–Feldman diffusivities of our DFT code, with the cells pooled. A participation ratio is 1 where all atoms share a mode's energy equally.", "known_error": "They weren't checked against measurements. In four cells of various glasses, VASP's wavenumbers agreed within about 5 cm⁻¹ (root mean square). So small a cell describes the lowest band poorly, and overstates a localised mode's participation ratio.", "columns": ["per cent of the modes", "their mean diffusivity in mm²/s", "per cent of the conductivity at 300 K", "their mean participation ratio at Γ", "per cent of the infrared intensity at Γ, by the Born charges of cell 6"], "by_wavenumber_per_cm": {"0 to 100": [0.6, 3.72, 9.2, 0.1, 0.0], "100 to 200": [6.8, 0.883, 23.0, 0.22, 8.0], "200 to 300": [12.1, 0.618, 26.6, 0.32, 9.8], "300 to 400": [13.5, 0.498, 21.4, 0.4, 9.0], "400 to 500": [12.4, 0.315, 10.8, 0.41, 11.3], "500 to 600": [11.8, 0.167, 4.6, 0.36, 12.1], "600 to 700": [11.7, 0.11, 2.5, 0.31, 14.3], "700 to 800": [11.1, 0.074, 1.2, 0.25, 13.8], "800 to 900": [10.0, 0.052, 0.6, 0.19, 8.8], "900 to 1000": [6.9, 0.026, 0.2, 0.1, 8.2], "1000 to 1100": [2.2, 0.011, 0.0, 0.05, 4.3], "1100 to 1200": [0.8, 0.003, 0.0, 0.03, 0.4], "1200 to 1300": [0.1, 0.0, 0.0, 0.03, 0.0]}}, "run_times": ["r²SCAN+rVV10 relaxation, perturbation theory and Allen–Feldman sums in our DFT code, 5 runs (99 to 101 atoms): 293 to 443 s each on 16 vCPUs (AMD EPYC).", "r²SCAN+rVV10 relaxation, perturbation theory with a field and Allen–Feldman sums in our DFT code (101 atoms): 418 s on 16 vCPUs (AMD EPYC)."]}